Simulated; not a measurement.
{"formula": "SrCa2IrO5", "space_group": "Immm", "property": "electric field gradients and quadrupole couplings", "method": {"name": "r²SCAN", "program": "dft", "known_error": "These runs use the DFT code's usual PAW data, as the ground state did."}, "notes": ["The gradients are for atoms at rest. Vzz is the tensor's principal value of largest size. A coupling is the size of eQVzz/h, for the isotope's tabulated quadrupole moment Q (Stone, IAEA, INDC(NDS)-0833, 2021). A site's number counts its element's sites in the structure's order.", "Spin–orbit coupling is left out, which can move the gradients at and beside Ir. In our tests it moved some heavy elements' by next to nothing, and Bi's in Bi₂Se₃ by over half.", "The gradient at Ir depends on how its open d shell is filled, which spin–orbit coupling, left out here, can change. In our tests on four salts of Fe with nearly degenerate d orbitals, the splittings were mostly 1.6 to 3 times too large.", "The remaining notes are on the crystal's structure and ground state.", "The ground state leaves out spin–orbit coupling, which may narrow its gap.", "r²SCAN can choose the wrong magnetic order, or give one to a crystal that really has none."], "caution": "Some of these results are doubtful; see the notes after them.", "values": {"sites": {"Sr": {"Vzz_1e21_V_per_m2": 4.02, "asymmetry": 0.69, "isotope": "87Sr", "quadrupole_coupling_size_MHz": 29.7, "highest_NQR_line_MHz": 4.75}, "Ca": {"Vzz_1e21_V_per_m2": 1.89, "asymmetry": 0.83, "isotope": "43Ca", "quadrupole_coupling_size_MHz": 1.86, "highest_NQR_line_MHz": 0.37}, "Ir": {"Vzz_1e21_V_per_m2": 9.88, "asymmetry": 0.27, "Vzz_axis": "along a (towards a neighbouring O)", "isotope": "191Ir", "quadrupole_coupling_size_MHz": 195, "highest_NQR_line_MHz": 98.6}, "O1": {"Vzz_1e21_V_per_m2": 9.6, "asymmetry": 0.07, "isotope": "17O", "quadrupole_coupling_size_MHz": 5.94, "highest_NQR_line_MHz": 1.78}, "O2": {"Vzz_1e21_V_per_m2": 8.47, "asymmetry": 0.29, "isotope": "17O", "quadrupole_coupling_size_MHz": 5.24, "highest_NQR_line_MHz": 1.55}}}, "structure": {"cell": {"a": 3.746, "b": 5.716, "c": 11.318}, "sites": [["Sr", "2a", 0, 0, 0], ["Ca", "4j", 0.5, 0, 0.2855], ["Ir", "2c", 0.5, 0.5, 0], ["O", "2d", 0.5, 0, 0.5], ["O", "8l", 0, 0.2425, 0.3669]], "relaxed_in": "r²SCAN", "starting_structure": "a calculated one from the Alexandria database"}, "ground_state": {"method": "r²SCAN", "program": "dft", "energy_above_hull_meV_per_atom": 52, "magnetic_order": "antiferromagnetic"}, "notes_on_the_results": {"notes": ["By Löwdin's projections in the DFT code, Ir's d orbitals hold 7.04 electrons, and dxy + dx²−y² − (dxz + dyz)/2 − dz² is +0.36, with z along the axis of Vzz. These counts move charge from anions to cations, so they compare only between sites with like neighbours, and to about 0.03 electron. A positive imbalance makes Vzz more positive, but uneven p orbitals, which aren't counted, often outweigh it.", "The gradient at Ir is less sure than the known error says.", "The gradients are those of the magnetic state, whose order, uneven filling of the orbitals or slight distortion can give a site a gradient or an asymmetry that the structure's symmetry forbids. Where it makes a site's atoms differ, the largest is given. Vzz runs from +8.73 to +9.60 at O1. An NQR line leaves out the hyperfine field of that order, which would split it.", "Where the asymmetry is near 1, Vzz's sign and axis say little.", "The remaining notes are on the crystal's structure and ground state.", "In r²SCAN, a gap as narrow as this crystal's is often half the real one, or less."]}, "run_times": {"this_property": ["r²SCAN single point with electric field gradients (36 atoms, 108 k-points, spin-polarised): 25 s on 16 vCPUs (Intel Xeon).", "r²SCAN single point (36 atoms, 108 k-points, spin-polarised): 2.6 min on 16 vCPUs (Intel Xeon).", "Together these used 48 vCPU-minutes."]}}